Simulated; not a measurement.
{"material": "amorphous Ti₀.₆Be₀.₄O₁.₁₆N₀.₂₉ on 4H-SiC", "family": "amorphous insulators on GaN and silicon carbide", "design": {"channel": "4H-SiC", "host": "Ti", "guest": "Be", "share": 0.4, "nitrogen": 0.2}, "what": "one periodic stack of amorphous Ti₀.₆Be₀.₄O₁.₁₆N₀.₂₉ and 4H-SiC(0001), with two interfaces", "formula": "Be18Ti27C120H24N16O60Si120", "method": "Quenched from the melt with the learned potential PET-MAD, and partly relaxed in r²SCAN with the channel's inner planes held. The barriers use this stack's line-up, HSE06 edges for the channel, and dielectric-dependent PBE0 edges for the vibrating glass. The channel is two mirrored halves, whose backs are capped with hydrogen and face each other across a gap.", "check_against_measurements": {"summary": "Barriers for holes were compared with 18 photoemission values from three groups, mostly of simple oxides on GaN. A change of insulator within one group's values was 0.63 eV off, against 1.03 eV for predicting no change, but among the metal oxides alone it was hardly better than predicting no change. Barriers for electrons failed the same check (1.6 eV off, no better than no change), and oxynitrides, the interface's own dipole and the other properties are unchecked.", "properties": {"barrier for holes": {"bar": "missed, with an error in a change of 0.63 eV, where 0.5 was allowed and predicting no change gives 1.03", "least_change_taken_as_resolved": "0.65 eV"}}, "failed": {"barrier for electrons": "an error in a change of 1.63 eV, against a bar of 0.50 and 1.60 for predicting no change"}}, "known_limit": "Against 12 measured cases on GaN and SiC, ten of this method's conduction edges were within about 0.8 eV, as often high as low. MgO's was about 3 eV too low, and that of an oxide of Al and Ti 1.5 eV too high. So a change in the barrier for electrons between insulators was no better than predicting none.", "caveats": ["By our own rule, a cell is partly crystallised if its cations' strongest Bragg peak is over half a perfect crystal's. Glassy ones have 0.15 to 0.4 of it, and some lie between.", "The hybrid's gaps of these glasses can miss those of real films by about 2 eV either way. Silica's is 9.9 eV against a measured 8.9 (Afanas'ev and Stesmans, 2000), and MgO's barriers on GaN are 2.3 eV for holes and 0.1 for electrons, against a measured 1.2 and 2.8 (Supardan and colleagues, 2019)."], "quench_ps": 13.8, "partly_crystallised": false, "strongest_bragg_peak_of_the_cations": 0.344, "barriers_ev": {"electrons": -0.729, "holes": 1.294}, "r2scan_gap_at_one_k_point_ev": 1.808, "largest_force_left_ev_angstrom": 0.193, "structure_from_learned_potential": {"lattice_angstrom": [[9.228, 5.328, 0.0], [-9.228, 5.328, 0.0], [0.0, 0.0, 42.561]], "sites_fractional": [["Si", 0.006, 0.5059, 0.6437], ["Si", 0.1654, 0.8325, 0.646], ["Si", 0.0081, 0.006, 0.6455], ["Si", 0.1658, 0.333, 0.6443], ["Si", 0.3321, 0.6651, 0.6427], ["Si", 0.3444, 0.1674, 0.6471], ["Si", 0.4976, 0.5015, 0.6451], ["Si", 0.6662, 0.8338, 0.6423], ["Si", 0.5029, 0.0, 0.641], ["Si", 0.674, 0.34, 0.6427], ["Si", 0.8328, 0.6719, 0.6437], ["Si", 0.8368, 0.1772, 0.6448], ["C", 0.1686, 0.6706, 0.6286], ["C", 0.3336, 0.9994, 0.6299], ["C", 0.1749, 0.1696, 0.6306], ["C", 0.3321, 0.4987, 0.6289], ["C", 0.4997, 0.8324, 0.6278], ["C", 0.5036, 0.3362, 0.6304], ["C", 0.6652, 0.6666, 0.6284], ["C", 0.8377, 0.0059, 0.6312], ["C", 0.6687, 0.1703, 0.6279], ["C", 0.8385, 0.5066, 0.6293], ["C", 0.0015, 0.8371, 0.6299], ["C", 0.0032, 0.3379, 0.6286], ["Si", 0.1667, 0.6673, 0.5847], ["Si", 0.3326, 0.9999, 0.5852], ["Si", 0.1687, 0.1671, 0.5856], ["Si", 0.3329, 0.4994, 0.5848], ["Si", 0.4996, 0.8327, 0.584], ["Si", 0.5, 0.3335, 0.5854], ["Si", 0.6661, 0.6662, 0.5846], ["Si", 0.8347, 0.0015, 0.5856], ["Si", 0.6673, 0.1675, 0.5842], ["Si", 0.8343, 0.5013, 0.5848], ["Si", 0.0003, 0.8341, 0.5853], ["Si", 0.0006, 0.3341, 0.5847], ["C", 0.1667, 0.5, 0.5701], ["C", 0.3333, 0.8333, 0.5701], ["C", 0.1667, 1.0, 0.5701], ["C", 0.3333, 0.3333, 0.5701], ["C", 0.5, 0.6667, 0.5701], ["C", 0.5, 0.1667, 0.5701], ["C", 0.6667, 0.5, 0.5701], ["C", 0.8333, 0.8333, 0.5701], ["C", 0.6667, 1.0, 0.5701], ["C", 0.8333, 0.3333, 0.5701], ["C", 0.0, 0.6667, 0.5701], ["C", 0.0, 0.1667, 0.5701], ["Si", 0.1667, 0.5, 0.5256], ["Si", 0.3333, 0.8333, 0.5256], ["Si", 0.1667, 1.0, 0.5256], ["Si", 0.3333, 0.3333, 0.5256], ["Si", 0.5, 0.6667, 0.5256], ["Si", 0.5, 0.1667, 0.5256], ["Si", 0.6667, 0.5, 0.5256], ["Si", 0.8333, 0.8333, 0.5256], ["Si", 0.6667, 1.0, 0.5256], ["Si", 0.8333, 0.3333, 0.5256], ["Si", 0.0, 0.6667, 0.5256], ["Si", 0.0, 0.1667, 0.5256], ["C", 0.1667, 0.6667, 0.5107], ["C", 0.3333, 0.0, 0.5107], ["C", 0.1667, 0.1667, 0.5107], ["C", 0.3333, 0.5, 0.5107], ["C", 0.5, 0.8333, 0.5107], ["C", 0.5, 0.3333, 0.5107], ["C", 0.6667, 0.6667, 0.5107], ["C", 0.8333, 0.0, 0.5107], ["C", 0.6667, 0.1667, 0.5107], ["C", 0.8333, 0.5, 0.5107], ["C", 0.0, 0.8333, 0.5107], ["C", 0.0, 0.3333, 0.5107], ["Si", 0.1667, 0.6667, 0.4664], ["Si", 0.3333, 0.0, 0.4664], ["Si", 0.1667, 0.1667, 0.4664], ["Si", 0.3333, 0.5, 0.4664], ["Si", 0.5, 0.8333, 0.4664], ["Si", 0.5, 0.3333, 0.4664], ["Si", 0.6667, 0.6667, 0.4664], ["Si", 0.8333, 0.0, 0.4664], ["Si", 0.6667, 0.1667, 0.4664], ["Si", 0.8333, 0.5, 0.4664], ["Si", 0.0, 0.8333, 0.4664], ["Si", 0.0, 0.3333, 0.4664], ["C", 1.0, 0.5, 0.4517], ["C", 0.1667, 0.8333, 0.4517], ["C", 0.0, 0.0, 0.4517], ["C", 0.1667, 0.3333, 0.4517], ["C", 0.3333, 0.6667, 0.4517], ["C", 0.3333, 0.1667, 0.4517], ["C", 0.5, 0.5, 0.4517], ["C", 0.6667, 0.8333, 0.4517], ["C", 0.5, 1.0, 0.4517], ["C", 0.6667, 0.3333, 0.4517], ["C", 0.8333, 0.6667, 0.4517], ["C", 0.8333, 0.1667, 0.4517], ["Si", 1.0, 0.5, 0.4072], ["Si", 0.1667, 0.8333, 0.4072], ["Si", 0.0, 0.0, 0.4072], ["Si", 0.1667, 0.3333, 0.4072], ["Si", 0.3333, 0.6667, 0.4072], ["Si", 0.3333, 0.1667, 0.4072], ["Si", 0.5, 0.5, 0.4072], ["Si", 0.6667, 0.8333, 0.4072], ["Si", 0.5, 1.0, 0.4072], ["Si", 0.6667, 0.3333, 0.4072], ["Si", 0.8333, 0.6667, 0.4072], ["Si", 0.8333, 0.1667, 0.4072], ["C", 0.1667, 0.6667, 0.3924], ["C", 0.3333, 0.0, 0.3924], ["C", 0.1667, 0.1667, 0.3924], ["C", 0.3333, 0.5, 0.3924], ["C", 0.5, 0.8333, 0.3924], ["C", 0.5, 0.3333, 0.3924], ["C", 0.6667, 0.6667, 0.3924], ["C", 0.8333, 0.0, 0.3924], ["C", 0.6667, 0.1667, 0.3924], ["C", 0.8333, 0.5, 0.3924], ["C", 0.0, 0.8333, 0.3924], ["C", 0.0, 0.3333, 0.3924], ["H", 0.1667, 0.6667, 0.3673], ["H", 0.3333, 0.0, 0.3673], ["H", 0.1667, 0.1667, 0.3673], ["H", 0.3333, 0.5, 0.3673], ["H", 0.5, 0.8333, 0.3673], ["H", 0.5, 0.3333, 0.3673], ["H", 0.6667, 0.6667, 0.3673], ["H", 0.8333, 0.0, 0.3673], ["H", 0.6667, 0.1667, 0.3673], ["H", 0.8333, 0.5, 0.3673], ["H", 0.0, 0.8333, 0.3673], ["H", 0.0, 0.3333, 0.3673], ["Si", 0.0001, 0.5034, 0.9999], ["Si", 0.1657, 0.8347, 0.9996], ["Si", 0.9972, 0.0026, 0.9995], ["Si", 0.162, 0.337, 0.9995], ["Si", 0.3378, 0.6735, 0.999], ["Si", 0.3371, 0.1755, 0.9968], ["Si", 0.5047, 0.5038, 0.0018], ["Si", 0.6677, 0.834, 0.9999], ["Si", 0.5022, 0.0007, 0.9993], ["Si", 0.6657, 0.3317, 0.0017], ["Si", 0.8321, 0.6714, 0.9994], ["Si", 0.8344, 0.1697, 0.0016], ["C", 0.1679, 0.669, 0.0145], ["C", 0.3346, 0.0047, 0.0123], ["C", 0.1669, 0.1696, 0.0129], ["C", 0.3332, 0.5024, 0.0137], ["C", 0.5025, 0.8365, 0.015], ["C", 0.5003, 0.3344, 0.0156], ["C", 0.6681, 0.6694, 0.016], ["C", 0.8333, 0.0022, 0.0154], ["C", 0.6663, 0.1664, 0.0155], ["C", 0.8329, 0.5032, 0.0139], ["C", 0.0, 0.8369, 0.0142], ["C", 0.9996, 0.3379, 0.0155], ["Si", 0.167, 0.667, 0.0589], ["Si", 0.3336, 0.0012, 0.0581], ["Si", 0.1669, 0.167, 0.0583], ["Si", 0.333, 0.5005, 0.0587], ["Si", 0.5006, 0.8339, 0.059], ["Si", 0.4995, 0.3329, 0.0594], ["Si", 0.6671, 0.6673, 0.0596], ["Si", 0.8332, 0.0001, 0.0593], ["Si", 0.6662, 0.166, 0.0595], ["Si", 0.8333, 0.5009, 0.0589], ["Si", 0.9999, 0.8341, 0.0588], ["Si", 0.0004, 0.3344, 0.0595], ["C", 0.1667, 0.5, 0.0738], ["C", 0.3333, 0.8333, 0.0738], ["C", 0.1667, 1.0, 0.0738], ["C", 0.3333, 0.3333, 0.0738], ["C", 0.5, 0.6667, 0.0738], ["C", 0.5, 0.1667, 0.0738], ["C", 0.6667, 0.5, 0.0738], ["C", 0.8333, 0.8333, 0.0738], ["C", 0.6667, 1.0, 0.0738], ["C", 0.8333, 0.3333, 0.0738], ["C", 0.0, 0.6667, 0.0738], ["C", 0.0, 0.1667, 0.0738], ["Si", 0.1667, 0.5, 0.1183], ["Si", 0.3333, 0.8333, 0.1183], ["Si", 0.1667, 1.0, 0.1183], ["Si", 0.3333, 0.3333, 0.1183], ["Si", 0.5, 0.6667, 0.1183], ["Si", 0.5, 0.1667, 0.1183], ["Si", 0.6667, 0.5, 0.1183], ["Si", 0.8333, 0.8333, 0.1183], ["Si", 0.6667, 1.0, 0.1183], ["Si", 0.8333, 0.3333, 0.1183], ["Si", 0.0, 0.6667, 0.1183], ["Si", 0.0, 0.1667, 0.1183], ["C", 0.1667, 0.6667, 0.1331], ["C", 0.3333, 0.0, 0.1331], ["C", 0.1667, 0.1667, 0.1331], ["C", 0.3333, 0.5, 0.1331], ["C", 0.5, 0.8333, 0.1331], ["C", 0.5, 0.3333, 0.1331], ["C", 0.6667, 0.6667, 0.1331], ["C", 0.8333, 0.0, 0.1331], ["C", 0.6667, 0.1667, 0.1331], ["C", 0.8333, 0.5, 0.1331], ["C", 0.0, 0.8333, 0.1331], ["C", 0.0, 0.3333, 0.1331], ["Si", 0.1667, 0.6667, 0.1775], ["Si", 0.3333, 0.0, 0.1775], ["Si", 0.1667, 0.1667, 0.1775], ["Si", 0.3333, 0.5, 0.1775], ["Si", 0.5, 0.8333, 0.1775], ["Si", 0.5, 0.3333, 0.1775], ["Si", 0.6667, 0.6667, 0.1775], ["Si", 0.8333, 0.0, 0.1775], ["Si", 0.6667, 0.1667, 0.1775], ["Si", 0.8333, 0.5, 0.1775], ["Si", 0.0, 0.8333, 0.1775], ["Si", 0.0, 0.3333, 0.1775], ["C", 1.0, 0.5, 0.1921], ["C", 0.1667, 0.8333, 0.1921], ["C", 0.0, 0.0, 0.1921], ["C", 0.1667, 0.3333, 0.1921], ["C", 0.3333, 0.6667, 0.1921], ["C", 0.3333, 0.1667, 0.1921], ["C", 0.5, 0.5, 0.1921], ["C", 0.6667, 0.8333, 0.1921], ["C", 0.5, 1.0, 0.1921], ["C", 0.6667, 0.3333, 0.1921], ["C", 0.8333, 0.6667, 0.1921], ["C", 0.8333, 0.1667, 0.1921], ["Si", 1.0, 0.5, 0.2366], ["Si", 0.1667, 0.8333, 0.2366], ["Si", 0.0, 0.0, 0.2366], ["Si", 0.1667, 0.3333, 0.2366], ["Si", 0.3333, 0.6667, 0.2366], ["Si", 0.3333, 0.1667, 0.2366], ["Si", 0.5, 0.5, 0.2366], ["Si", 0.6667, 0.8333, 0.2366], ["Si", 0.5, 1.0, 0.2366], ["Si", 0.6667, 0.3333, 0.2366], ["Si", 0.8333, 0.6667, 0.2366], ["Si", 0.8333, 0.1667, 0.2366], ["C", 0.1667, 0.6667, 0.2515], ["C", 0.3333, 0.0, 0.2515], ["C", 0.1667, 0.1667, 0.2515], ["C", 0.3333, 0.5, 0.2515], ["C", 0.5, 0.8333, 0.2515], ["C", 0.5, 0.3333, 0.2515], ["C", 0.6667, 0.6667, 0.2515], ["C", 0.8333, 0.0, 0.2515], ["C", 0.6667, 0.1667, 0.2515], ["C", 0.8333, 0.5, 0.2515], ["C", 0.0, 0.8333, 0.2515], ["C", 0.0, 0.3333, 0.2515], ["H", 0.1667, 0.6667, 0.2766], ["H", 0.3333, 0.0, 0.2766], ["H", 0.1667, 0.1667, 0.2766], ["H", 0.3333, 0.5, 0.2766], ["H", 0.5, 0.8333, 0.2766], ["H", 0.5, 0.3333, 0.2766], ["H", 0.6667, 0.6667, 0.2766], ["H", 0.8333, 0.0, 0.2766], ["H", 0.6667, 0.1667, 0.2766], ["H", 0.8333, 0.5, 0.2766], ["H", 0.0, 0.8333, 0.2766], ["H", 0.0, 0.3333, 0.2766], ["O", 0.8045, 0.7769, 0.7865], ["O", 0.2478, 0.2502, 0.7265], ["O", 0.3863, 0.8169, 0.9058], ["Ti", 0.1904, 0.6847, 0.7076], ["Be", 0.4723, 0.6932, 0.8307], ["Ti", 0.8653, 0.0385, 0.8258], ["O", 0.5224, 0.7537, 0.7973], ["O", 0.3913, 0.0923, 0.8958], ["Ti", 0.3099, 0.4456, 0.7154], ["N", 0.9501, 0.1293, 0.7369], ["N", 0.9317, 0.4651, 0.8527], ["O", 0.4183, 0.2128, 0.807], ["Be", 0.3265, 0.1492, 0.9204], ["Be", 0.4496, 0.4024, 0.8898], ["N", 0.8695, 0.5282, 0.7975], ["O", 0.3546, 0.6963, 0.9614], ["O", 0.1903, 0.5136, 0.7338], ["Ti", 0.8091, 0.3209, 0.8226], ["Ti", 0.9202, 0.8156, 0.8796], ["N", 0.3576, 0.2138, 0.9562], ["O", 0.7403, 0.5908, 0.8579], ["O", 0.4525, 0.9531, 0.7821], ["O", 0.8906, 0.6242, 0.9051], ["N", 0.5173, 0.4957, 0.9617], ["Be", 0.1449, 0.9758, 0.7597], ["O", 0.1534, 0.3204, 0.6828], ["O", 0.8308, 0.3404, 0.9121], ["Be", 0.5801, 0.9171, 0.7871], ["Be", 0.3269, 0.8794, 0.7532], ["Be", 0.1427, 0.1661, 0.8055], ["O", 0.6493, 0.8216, 0.6803], ["O", 0.0346, 0.0161, 0.6842], ["N", 0.6795, 0.8105, 0.7362], ["Ti", 0.3236, 0.3787, 0.9411], ["N", 0.1429, 0.3318, 0.9583], ["O", 0.9968, 0.5081, 0.9609], ["Ti", 0.6568, 0.644, 0.7066], ["Ti", 0.579, 0.9055, 0.7128], ["Be", 0.9726, 0.1418, 0.9465], ["N", 0.0603, 0.1627, 0.838], ["O", 0.652, 0.3099, 0.963], ["O", 0.3632, 0.5336, 0.8393], ["Ti", 0.057, 0.6133, 0.8278], ["Ti", 0.1029, 0.1963, 0.8804], ["Be", 0.3476, 0.1811, 0.7224], ["N", 0.007, 0.7671, 0.8345], ["O", 0.7843, 0.7919, 0.9114], ["O", 0.3789, 0.1605, 0.6853], ["O", 0.2291, 0.3282, 0.7945], ["Ti", 0.6129, 0.9641, 0.8704], ["N", 0.6455, 0.0851, 0.7323], ["O", 0.3164, 0.6521, 0.6808], ["O", 0.8232, 0.8749, 0.8477], ["Ti", 0.5799, 0.1767, 0.7047], ["Ti", 0.023, 0.3857, 0.9241], ["O", 0.6519, 0.2913, 0.8517], ["O", 0.1692, 0.7298, 0.7514], ["Ti", 0.3075, 0.6176, 0.8834], ["O", 0.8405, 0.211, 0.682], ["O", 0.4398, 0.542, 0.9059], ["O", 0.9739, 0.1864, 0.9108], ["O", 0.3013, 0.0257, 0.7474], ["Ti", 0.7012, 0.1747, 0.9379], ["Ti", 0.4453, 0.1645, 0.8505], ["O", 0.5191, 0.7677, 0.8626], ["Be", 0.1227, 0.9307, 0.8229], ["Ti", 0.4877, 0.1429, 0.7753], ["Ti", 0.8652, 0.936, 0.754], ["Be", 0.8845, 0.3628, 0.698], ["O", 0.1379, 0.589, 0.9131], ["O", 0.7655, 0.1129, 0.846], ["O", 0.6638, 0.0368, 0.9086], ["O", 0.4516, 0.548, 0.745], ["O", 0.2568, 0.9983, 0.8442], ["O", 0.5819, 0.5261, 0.8024], ["Ti", 0.632, 0.6014, 0.9259], ["Ti", 0.8356, 0.1841, 0.7585], ["O", 0.1572, 0.5509, 0.7977], ["Ti", 0.4026, 0.4066, 0.8187], ["O", 0.8345, 0.6913, 0.9608], ["O", 0.7046, 0.5647, 0.7417], ["O", 0.5121, 0.9962, 0.9602], ["Be", 0.1746, 0.5942, 0.7631], ["O", 0.8563, 0.375, 0.7346], ["N", 0.7641, 0.0098, 0.7849], ["O", 0.4849, 0.003, 0.8524], ["O", 0.9726, 0.0003, 0.9602], ["O", 0.6811, 0.8244, 0.9621], ["O", 0.0159, 0.8993, 0.7374], ["O", 0.6954, 0.3439, 0.6815], ["O", 0.4198, 0.3316, 0.8567], ["Be", 0.8287, 0.8461, 0.9477], ["O", 0.1538, 0.8207, 0.9613], ["O", 0.8177, 0.6821, 0.6821], ["N", 0.4867, 0.5067, 0.6855], ["O", 0.3957, 0.8246, 0.7266], ["O", 0.0413, 0.0017, 0.8884], ["Be", 0.4253, 0.8387, 0.9424], ["O", 0.0102, 0.5082, 0.6827], ["Ti", 0.2892, 0.8911, 0.8793], ["Be", 0.0836, 0.1725, 0.7084], ["Be", 0.053, 0.8907, 0.7023], ["Ti", 0.8159, 0.6599, 0.8177], ["O", 0.1673, 0.4133, 0.8888], ["Be", 0.5438, 0.3511, 0.9472], ["Ti", 0.6023, 0.6668, 0.7708], ["O", 0.2352, 0.7049, 0.8556], ["O", 0.9481, 0.2898, 0.7975], ["O", 0.125, 0.8304, 0.9001], ["O", 0.5202, 0.2598, 0.737], ["O", 0.1124, 0.0163, 0.7931], ["O", 0.5204, 0.0036, 0.6794], ["Be", 0.1184, 0.3889, 0.7984], ["Ti", 0.0453, 0.6777, 0.9322], ["N", 0.1479, 0.8174, 0.6865], ["Ti", 0.7713, 0.4563, 0.8809], ["Ti", 0.7583, 0.4355, 0.7608], ["N", 0.6826, 0.2576, 0.7854], ["N", 0.8451, 0.1777, 0.9612], ["O", 0.2851, 0.26, 0.9045], ["N", 0.5966, 0.421, 0.91]]}, "structure_after_r2scan": {"lattice_angstrom": [[9.228, 5.328, 0.0], [-9.228, 5.328, 0.0], [0.0, 0.0, 42.561]], "sites_fractional": [["Si", 0.0034, 0.5024, 0.6434], ["Si", 0.1658, 0.83, 0.6454], ["Si", 0.0072, 0.0025, 0.6451], ["Si", 0.1635, 0.3281, 0.6441], ["Si", 0.3301, 0.6618, 0.6425], ["Si", 0.3397, 0.1651, 0.6444], ["Si", 0.495, 0.4976, 0.6447], ["Si", 0.6646, 0.8308, 0.6426], ["Si", 0.5022, 0.9982, 0.6418], ["Si", 0.6688, 0.3384, 0.6422], ["Si", 0.8324, 0.6688, 0.6432], ["Si", 0.8331, 0.1742, 0.6442], ["C", 0.1668, 0.667, 0.6285], ["C", 0.3333, 0.9963, 0.6295], ["C", 0.1708, 0.1663, 0.6294], ["C", 0.3297, 0.4957, 0.629], ["C", 0.4986, 0.8306, 0.6284], ["C", 0.5007, 0.3349, 0.6289], ["C", 0.6643, 0.6645, 0.6286], ["C", 0.8358, 0.0034, 0.6317], ["C", 0.6662, 0.1682, 0.6281], ["C", 0.837, 0.5038, 0.6291], ["C", 0.0009, 0.8344, 0.6297], ["C", 0.0007, 0.3342, 0.6289], ["Si", 0.1664, 0.6668, 0.5845], ["Si", 0.3328, 0.9989, 0.585], ["Si", 0.1677, 0.1666, 0.5851], ["Si", 0.3325, 0.4987, 0.5847], ["Si", 0.4993, 0.8325, 0.5843], ["Si", 0.4997, 0.3337, 0.5848], ["Si", 0.6658, 0.6657, 0.5846], ["Si", 0.8343, 0.001, 0.5856], ["Si", 0.6665, 0.167, 0.5843], ["Si", 0.8343, 0.501, 0.5846], ["Si", 0.0005, 0.8337, 0.5851], ["Si", 0.0002, 0.3335, 0.5847], ["C", 0.1667, 0.5, 0.5701], ["C", 0.3333, 0.8333, 0.5701], ["C", 0.1667, 1.0, 0.5701], ["C", 0.3333, 0.3333, 0.5701], ["C", 0.5, 0.6667, 0.5701], ["C", 0.5, 0.1667, 0.5701], ["C", 0.6667, 0.5, 0.5701], ["C", 0.8333, 0.8333, 0.5701], ["C", 0.6667, 1.0, 0.5701], ["C", 0.8333, 0.3333, 0.5701], ["C", 0.0, 0.6667, 0.5701], ["C", 0.0, 0.1667, 0.5701], ["Si", 0.1667, 0.5, 0.5256], ["Si", 0.3333, 0.8333, 0.5256], ["Si", 0.1667, 1.0, 0.5256], ["Si", 0.3333, 0.3333, 0.5256], ["Si", 0.5, 0.6667, 0.5256], ["Si", 0.5, 0.1667, 0.5256], ["Si", 0.6667, 0.5, 0.5256], ["Si", 0.8333, 0.8333, 0.5256], ["Si", 0.6667, 1.0, 0.5256], ["Si", 0.8333, 0.3333, 0.5256], ["Si", 0.0, 0.6667, 0.5256], ["Si", 0.0, 0.1667, 0.5256], ["C", 0.1667, 0.6667, 0.5107], ["C", 0.3333, 0.0, 0.5107], ["C", 0.1667, 0.1667, 0.5107], ["C", 0.3333, 0.5, 0.5107], ["C", 0.5, 0.8333, 0.5107], ["C", 0.5, 0.3333, 0.5107], ["C", 0.6667, 0.6667, 0.5107], ["C", 0.8333, 0.0, 0.5107], ["C", 0.6667, 0.1667, 0.5107], ["C", 0.8333, 0.5, 0.5107], ["C", 0.0, 0.8333, 0.5107], ["C", 0.0, 0.3333, 0.5107], ["Si", 0.1667, 0.6667, 0.4664], ["Si", 0.3333, 0.0, 0.4664], ["Si", 0.1667, 0.1667, 0.4664], ["Si", 0.3333, 0.5, 0.4664], ["Si", 0.5, 0.8333, 0.4664], ["Si", 0.5, 0.3333, 0.4664], ["Si", 0.6667, 0.6667, 0.4664], ["Si", 0.8333, 0.0, 0.4664], ["Si", 0.6667, 0.1667, 0.4664], ["Si", 0.8333, 0.5, 0.4664], ["Si", 0.0, 0.8333, 0.4664], ["Si", 0.0, 0.3333, 0.4664], ["C", 1.0, 0.5, 0.4517], ["C", 0.1667, 0.8333, 0.4517], ["C", 0.0, 0.0, 0.4517], ["C", 0.1667, 0.3333, 0.4517], ["C", 0.3333, 0.6667, 0.4517], ["C", 0.3333, 0.1667, 0.4517], ["C", 0.5, 0.5, 0.4517], ["C", 0.6667, 0.8333, 0.4517], ["C", 0.5, 1.0, 0.4517], ["C", 0.6667, 0.3333, 0.4517], ["C", 0.8333, 0.6667, 0.4517], ["C", 0.8333, 0.1667, 0.4517], ["Si", 1.0, 0.5, 0.4072], ["Si", 0.1667, 0.8333, 0.4072], ["Si", 0.0, 0.0, 0.4072], ["Si", 0.1667, 0.3333, 0.4072], ["Si", 0.3333, 0.6667, 0.4072], ["Si", 0.3333, 0.1667, 0.4072], ["Si", 0.5, 0.5, 0.4072], ["Si", 0.6667, 0.8333, 0.4072], ["Si", 0.5, 1.0, 0.4072], ["Si", 0.6667, 0.3333, 0.4072], ["Si", 0.8333, 0.6667, 0.4072], ["Si", 0.8333, 0.1667, 0.4072], ["C", 0.1667, 0.6667, 0.3924], ["C", 0.3333, 0.0, 0.3924], ["C", 0.1667, 0.1667, 0.3924], ["C", 0.3333, 0.5, 0.3924], ["C", 0.5, 0.8333, 0.3924], ["C", 0.5, 0.3333, 0.3924], ["C", 0.6667, 0.6667, 0.3924], ["C", 0.8333, 0.0, 0.3924], ["C", 0.6667, 0.1667, 0.3924], ["C", 0.8333, 0.5, 0.3924], ["C", 0.0, 0.8333, 0.3924], ["C", 0.0, 0.3333, 0.3924], ["H", 0.1667, 0.6667, 0.3673], ["H", 0.3333, 0.0, 0.3673], ["H", 0.1667, 0.1667, 0.3673], ["H", 0.3333, 0.5, 0.3673], ["H", 0.5, 0.8333, 0.3673], ["H", 0.5, 0.3333, 0.3673], ["H", 0.6667, 0.6667, 0.3673], ["H", 0.8333, 0.0, 0.3673], ["H", 0.6667, 0.1667, 0.3673], ["H", 0.8333, 0.5, 0.3673], ["H", 0.0, 0.8333, 0.3673], ["H", 0.0, 0.3333, 0.3673], ["Si", 0.9982, 0.499, 0.0008], ["Si", 0.162, 0.8285, 0.9991], ["Si", 0.9935, 0.9972, 0.9994], ["Si", 0.165, 0.337, 0.9999], ["Si", 0.3371, 0.6702, 0.9995], ["Si", 0.3334, 0.171, 0.9977], ["Si", 0.5044, 0.4995, 0.0006], ["Si", 0.6654, 0.8322, 0.0004], ["Si", 0.5003, 0.9971, 1.0], ["Si", 0.6641, 0.3275, 0.0023], ["Si", 0.8288, 0.667, 0.0005], ["Si", 0.8351, 0.1668, 0.0022], ["C", 0.1664, 0.6654, 0.0145], ["C", 0.3313, 0.9997, 0.0121], ["C", 0.1635, 0.1659, 0.0128], ["C", 0.3354, 0.501, 0.0139], ["C", 0.5007, 0.8338, 0.0156], ["C", 0.499, 0.3311, 0.0157], ["C", 0.6651, 0.6662, 0.0159], ["C", 0.8322, 0.9991, 0.0158], ["C", 0.666, 0.1633, 0.0158], ["C", 0.831, 0.4996, 0.0143], ["C", 0.9986, 0.8334, 0.0142], ["C", 0.0001, 0.3351, 0.0157], ["Si", 0.1668, 0.6665, 0.0589], ["Si", 0.3327, 1.0, 0.0581], ["Si", 0.1659, 0.1662, 0.0583], ["Si", 0.334, 0.5005, 0.0587], ["Si", 0.5004, 0.8334, 0.0593], ["Si", 0.4994, 0.3327, 0.0594], ["Si", 0.666, 0.6663, 0.0595], ["Si", 0.833, 0.9996, 0.0595], ["Si", 0.6662, 0.1652, 0.0597], ["Si", 0.8328, 0.5002, 0.0591], ["Si", 0.9998, 0.8336, 0.0588], ["Si", 0.0005, 0.3338, 0.0596], ["C", 0.1667, 0.5, 0.0738], ["C", 0.3333, 0.8333, 0.0738], ["C", 0.1667, 1.0, 0.0738], ["C", 0.3333, 0.3333, 0.0738], ["C", 0.5, 0.6667, 0.0738], ["C", 0.5, 0.1667, 0.0738], ["C", 0.6667, 0.5, 0.0738], ["C", 0.8333, 0.8333, 0.0738], ["C", 0.6667, 1.0, 0.0738], ["C", 0.8333, 0.3333, 0.0738], ["C", 0.0, 0.6667, 0.0738], ["C", 0.0, 0.1667, 0.0738], ["Si", 0.1667, 0.5, 0.1183], ["Si", 0.3333, 0.8333, 0.1183], ["Si", 0.1667, 1.0, 0.1183], ["Si", 0.3333, 0.3333, 0.1183], ["Si", 0.5, 0.6667, 0.1183], ["Si", 0.5, 0.1667, 0.1183], ["Si", 0.6667, 0.5, 0.1183], ["Si", 0.8333, 0.8333, 0.1183], ["Si", 0.6667, 1.0, 0.1183], ["Si", 0.8333, 0.3333, 0.1183], ["Si", 0.0, 0.6667, 0.1183], ["Si", 0.0, 0.1667, 0.1183], ["C", 0.1667, 0.6667, 0.1331], ["C", 0.3333, 0.0, 0.1331], ["C", 0.1667, 0.1667, 0.1331], ["C", 0.3333, 0.5, 0.1331], ["C", 0.5, 0.8333, 0.1331], ["C", 0.5, 0.3333, 0.1331], ["C", 0.6667, 0.6667, 0.1331], ["C", 0.8333, 0.0, 0.1331], ["C", 0.6667, 0.1667, 0.1331], ["C", 0.8333, 0.5, 0.1331], ["C", 0.0, 0.8333, 0.1331], ["C", 0.0, 0.3333, 0.1331], ["Si", 0.1667, 0.6667, 0.1775], ["Si", 0.3333, 0.0, 0.1775], ["Si", 0.1667, 0.1667, 0.1775], ["Si", 0.3333, 0.5, 0.1775], ["Si", 0.5, 0.8333, 0.1775], ["Si", 0.5, 0.3333, 0.1775], ["Si", 0.6667, 0.6667, 0.1775], ["Si", 0.8333, 0.0, 0.1775], ["Si", 0.6667, 0.1667, 0.1775], ["Si", 0.8333, 0.5, 0.1775], ["Si", 0.0, 0.8333, 0.1775], ["Si", 0.0, 0.3333, 0.1775], ["C", 1.0, 0.5, 0.1921], ["C", 0.1667, 0.8333, 0.1921], ["C", 0.0, 0.0, 0.1921], ["C", 0.1667, 0.3333, 0.1921], ["C", 0.3333, 0.6667, 0.1921], ["C", 0.3333, 0.1667, 0.1921], ["C", 0.5, 0.5, 0.1921], ["C", 0.6667, 0.8333, 0.1921], ["C", 0.5, 1.0, 0.1921], ["C", 0.6667, 0.3333, 0.1921], ["C", 0.8333, 0.6667, 0.1921], ["C", 0.8333, 0.1667, 0.1921], ["Si", 1.0, 0.5, 0.2366], ["Si", 0.1667, 0.8333, 0.2366], ["Si", 0.0, 0.0, 0.2366], ["Si", 0.1667, 0.3333, 0.2366], ["Si", 0.3333, 0.6667, 0.2366], ["Si", 0.3333, 0.1667, 0.2366], ["Si", 0.5, 0.5, 0.2366], ["Si", 0.6667, 0.8333, 0.2366], ["Si", 0.5, 1.0, 0.2366], ["Si", 0.6667, 0.3333, 0.2366], ["Si", 0.8333, 0.6667, 0.2366], ["Si", 0.8333, 0.1667, 0.2366], ["C", 0.1667, 0.6667, 0.2515], ["C", 0.3333, 0.0, 0.2515], ["C", 0.1667, 0.1667, 0.2515], ["C", 0.3333, 0.5, 0.2515], ["C", 0.5, 0.8333, 0.2515], ["C", 0.5, 0.3333, 0.2515], ["C", 0.6667, 0.6667, 0.2515], ["C", 0.8333, 0.0, 0.2515], ["C", 0.6667, 0.1667, 0.2515], ["C", 0.8333, 0.5, 0.2515], ["C", 0.0, 0.8333, 0.2515], ["C", 0.0, 0.3333, 0.2515], ["H", 0.1667, 0.6667, 0.2766], ["H", 0.3333, 0.0, 0.2766], ["H", 0.1667, 0.1667, 0.2766], ["H", 0.3333, 0.5, 0.2766], ["H", 0.5, 0.8333, 0.2766], ["H", 0.5, 0.3333, 0.2766], ["H", 0.6667, 0.6667, 0.2766], ["H", 0.8333, 0.0, 0.2766], ["H", 0.6667, 0.1667, 0.2766], ["H", 0.8333, 0.5, 0.2766], ["H", 0.0, 0.8333, 0.2766], ["H", 0.0, 0.3333, 0.2766], ["O", 0.8145, 0.7505, 0.7839], ["O", 0.2558, 0.2433, 0.7255], ["O", 0.3927, 0.8021, 0.9066], ["Ti", 0.1891, 0.6776, 0.707], ["Be", 0.4833, 0.6645, 0.8328], ["Ti", 0.8598, 0.9971, 0.828], ["O", 0.5491, 0.7298, 0.8009], ["O", 0.3489, 0.0238, 0.9087], ["Ti", 0.3087, 0.4357, 0.7156], ["N", 0.9508, 0.1133, 0.7362], ["N", 0.9381, 0.4493, 0.8529], ["O", 0.4233, 0.1794, 0.802], ["Be", 0.3058, 0.1216, 0.9248], ["Be", 0.4467, 0.362, 0.8881], ["N", 0.873, 0.5039, 0.7958], ["O", 0.3545, 0.6931, 0.9619], ["O", 0.1738, 0.4828, 0.7321], ["Ti", 0.8165, 0.3223, 0.8192], ["Ti", 0.9033, 0.7723, 0.8833], ["N", 0.3486, 0.2055, 0.9575], ["O", 0.7697, 0.581, 0.8587], ["O", 0.467, 0.9144, 0.7834], ["O", 0.8546, 0.5874, 0.9115], ["N", 0.5165, 0.4826, 0.9599], ["Be", 0.1507, 0.9586, 0.762], ["O", 0.148, 0.3092, 0.6826], ["O", 0.8342, 0.3261, 0.9124], ["Be", 0.5948, 0.8851, 0.7897], ["Be", 0.3207, 0.8389, 0.7573], ["Be", 0.1332, 0.1442, 0.8075], ["O", 0.6484, 0.8137, 0.6808], ["O", 0.0363, 0.0098, 0.6839], ["N", 0.6783, 0.7907, 0.7367], ["Ti", 0.3238, 0.3725, 0.9373], ["N", 0.1633, 0.3534, 0.9592], ["O", 0.9899, 0.495, 0.9619], ["Ti", 0.6597, 0.6346, 0.7051], ["Ti", 0.5751, 0.883, 0.7146], ["Be", 0.9226, 0.0919, 0.9438], ["N", 0.0486, 0.1414, 0.8396], ["O", 0.6489, 0.2997, 0.9638], ["O", 0.3738, 0.5035, 0.8366], ["Ti", 0.0779, 0.5927, 0.8277], ["Ti", 0.0947, 0.159, 0.8824], ["Be", 0.3769, 0.211, 0.7145], ["N", 0.0427, 0.7487, 0.8272], ["O", 0.7706, 0.7709, 0.9115], ["O", 0.3642, 0.1579, 0.6815], ["O", 0.2238, 0.2984, 0.7944], ["Ti", 0.585, 0.9275, 0.8758], ["N", 0.6439, 0.0632, 0.7359], ["O", 0.316, 0.6472, 0.6807], ["O", 0.846, 0.8298, 0.844], ["Ti", 0.629, 0.18, 0.7033], ["Ti", 0.0349, 0.3704, 0.9277], ["O", 0.6595, 0.2685, 0.8506], ["O", 0.1614, 0.698, 0.7515], ["Ti", 0.3125, 0.6053, 0.8871], ["O", 0.8285, 0.2086, 0.6824], ["O", 0.4531, 0.5146, 0.903], ["O", 0.9708, 0.1684, 0.9118], ["O", 0.3004, 0.9784, 0.7561], ["Ti", 0.7005, 0.1698, 0.9388], ["Ti", 0.4525, 0.1459, 0.841], ["O", 0.5144, 0.7359, 0.865], ["Be", 0.1342, 0.9212, 0.823], ["Ti", 0.5028, 0.0959, 0.7674], ["Ti", 0.8694, 0.9169, 0.7535], ["Be", 0.9182, 0.3597, 0.7002], ["O", 0.1347, 0.574, 0.9144], ["O", 0.7405, 0.0352, 0.8501], ["O", 0.6619, 0.0269, 0.9113], ["O", 0.4405, 0.5306, 0.7472], ["O", 0.2524, 0.999, 0.8485], ["O", 0.5891, 0.4901, 0.7995], ["Ti", 0.6425, 0.5639, 0.9244], ["Ti", 0.8385, 0.162, 0.76], ["O", 0.1675, 0.5269, 0.7965], ["Ti", 0.4058, 0.3791, 0.8157], ["O", 0.8227, 0.682, 0.9621], ["O", 0.6943, 0.5417, 0.7398], ["O", 0.5121, 0.9915, 0.961], ["Be", 0.1653, 0.5617, 0.7617], ["O", 0.8419, 0.3488, 0.7326], ["N", 0.7782, 0.9894, 0.7859], ["O", 0.4669, 0.9785, 0.8558], ["O", 0.9616, 0.9834, 0.9601], ["O", 0.6779, 0.8289, 0.9626], ["O", 0.029, 0.8954, 0.7372], ["O", 0.6791, 0.3464, 0.6805], ["O", 0.4273, 0.3022, 0.8534], ["Be", 0.8113, 0.8223, 0.949], ["O", 0.1421, 0.8048, 0.9606], ["O", 0.8217, 0.6779, 0.6818], ["N", 0.4852, 0.5011, 0.6856], ["O", 0.3921, 0.8005, 0.7277], ["O", 0.0256, 0.9719, 0.8902], ["Be", 0.4312, 0.8348, 0.9435], ["O", 0.0142, 0.5039, 0.6827], ["Ti", 0.2812, 0.8841, 0.8817], ["Be", 0.0884, 0.1601, 0.7072], ["Be", 0.064, 0.891, 0.702], ["Ti", 0.8458, 0.6583, 0.8178], ["O", 0.1857, 0.3992, 0.8968], ["Be", 0.5292, 0.3217, 0.9475], ["Ti", 0.6074, 0.6348, 0.7704], ["O", 0.2387, 0.6704, 0.857], ["O", 0.9489, 0.2763, 0.7967], ["O", 0.0895, 0.7798, 0.8956], ["O", 0.5179, 0.2251, 0.7324], ["O", 0.1087, 1.0, 0.7944], ["O", 0.5298, 0.003, 0.6808], ["Be", 0.1201, 0.3637, 0.7981], ["Ti", 0.0348, 0.6554, 0.9329], ["N", 0.1522, 0.8124, 0.6862], ["Ti", 0.7747, 0.4199, 0.8814], ["Ti", 0.7511, 0.4162, 0.761], ["N", 0.6806, 0.24, 0.7848], ["N", 0.848, 0.174, 0.9617], ["O", 0.2847, 0.2296, 0.9028], ["N", 0.5864, 0.3736, 0.9089]]}, "definitions": "The barrier for holes is the channel's valence edge less the insulator's, and that for electrons is the insulator's conduction edge less the channel's. By our own rule, the glass's valence edge passes over one filled level for every 20 anions, which in oxides usually puts it 0.2 to 0.7 eV under the highest, and with nitrogen can put it further. Its conduction edge passes over up to as many empty levels that are spread over fewer than ten atoms.", "run_times": ["r²SCAN and HSE06 on the channel's crystal (8 atoms): 8 s on 16 vCPUs (Intel Xeon).", "melt, quench and vibrations of the glass with PET-MAD, 6 runs (118 atoms): 3,501 to 4,304 s each on 4 vCPUs (AMD EPYC).", "r²SCAN relaxation of the glass in the DFT code, 6 runs (118 atoms): 172 to 465 s each on 16 vCPUs (AMD EPYC, Intel Xeon).", "levels of the glass in the DFT code, once with HSE06 and twice with dielectric-dependent PBE0, 6 runs (118 atoms): 264 to 665 s each on 16 vCPUs (AMD EPYC, Intel Xeon).", "melt and quench of the insulator on the channel with PET-MAD, 10 runs (289 atoms): 731 to 1,767 s each on 16 vCPUs (AMD EPYC, Intel Xeon).", "r²SCAN relaxation of the stack in the DFT code, 10 runs (385 atoms): 224 to 395 s each on 16 vCPUs (Intel Xeon)."]}